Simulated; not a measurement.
{"formula": "Cu2TeS", "space_group": "P-4m2", "property": "relaxed structure and formation energy", "method": {"name": "r²SCAN", "program": "dft", "known_error": "On compounds other than oxides and halides in our tests, it missed measured formation enthalpies by 0.06 eV per atom and volumes by 1.6% on average. Its competing phases and elements may have used one too. Put on one zero, their energies agreed within 0.13 meV per atom in nine of ten, but about one magnetic run in fifty ended in another state."}, "notes": ["A learned potential took the relaxation's first steps, and DFT finished it. No distortion of lower symmetry was looked for, except any that an order of spins or orbitals brings, so the crystal may be unstable against one.", "The values with spin–orbit coupling rest on a further run, with no atom moved. All the others leave it out.", "The hull is built from a list of measured and predicted phases of these elements, in the same method. Most of those were relaxed by a learned potential and then loosely by DFT, which in a few left the potential's cell as it was.", "In our tests the cohesive energies of 22 transition metals missed by 0.4 eV per atom on average, and a compound carries its elements' errors in proportion.", "The states at the Fermi level are averaged over about 0.1 eV.", "The formation energy is relative to fcc Cu, trigonal Te and orthorhombic S₈.", "Our list of phases has no other structure of this formula, so none was compared."], "structure": {"cell": {"a": 3.81, "c": 5.689}, "sites": [["Cu", "2g", 0, 0.5, 0.2967], ["Te", "1a", 0, 0, 0], ["S", "1c", 0.5, 0.5, 0.5]], "relaxed_in": "r²SCAN", "before_relaxation": {"source": "a calculated one from the Alexandria database", "space_group": "P-4m2", "cell": {"a": 3.841, "c": 5.745}, "sites": [["Cu", "2g", 0, 0.5, 0.2972], ["Te", "1a", 0, 0, 0], ["S", "1c", 0.5, 0.5, 0.5]]}}, "values": {"formation_energy_eV_per_atom": -0.191, "energy_above_hull_meV_per_atom": 1, "cohesive_energy_eV_per_atom": 3.44, "band_gap_eV": 0.0, "states_at_fermi_level_per_eV_per_atom": 0.57, "unenhanced_sommerfeld_coefficient_mJ_per_K2_per_mol_of_atoms": 1.34, "density_g_per_cm3": 5.77, "volume_Å3_per_atom": 20.65, "magnetic_order": "none", "formation_energy_with_spin_orbit_eV_per_atom": -0.192, "band_gap_with_spin_orbit_eV": 0.0, "states_at_fermi_level_with_spin_orbit_per_eV_per_atom": 0.57, "dimensions_of_bonding": 3, "is_polar": false, "nearest_neighbours_Å": {"Cu–S": 2.23, "Cu–Te": 2.55}, "neighbours": {"Cu": "2 S at 2.23 Å (117° apart) and 2 Te at 2.55 Å [CuS₂Te₂ tetrahedron, angles 97 to 117°]", "Te": "4 Cu at 2.55 Å", "S": "4 Cu at 2.23 Å"}, "shortest_distances_of_other_pairs_Å": {"Cu–Cu": 3.55}, "lowest_mixture_of_other_formulas": [{"formula": "CuTe", "space_group": "C2/m", "share_of_atoms": 0.5, "formation_energy_eV_per_atom": -0.091, "structure_is_from": "our own calculations"}, {"formula": "CuS", "space_group": "R-3m", "share_of_atoms": 0.5, "formation_energy_eV_per_atom": -0.293, "structure_is_from": "our own calculations"}], "energy_above_that_mixture_meV_per_atom": 1}, "notes_on_the_results": {"notes": ["Through its 2 Te and 2 S, Cu shares corners with 12 Cu (Cu–S/Te–Cu 97 to 117°).", "The CuTe in the mixture lies 12 meV per atom below a measured form, which is in space group Pmmn (COD 1526237).", "The CuS in the mixture lies 8 meV per atom below a measured form, which is in space group P6_3/mmc (COD 9009723).", "The relaxed crystal is itself among the listed phases, one from Alexandria.", "No lower state came from starting with parallel or opposed spins."]}, "run_times": {"relaxation_and_ground_state": ["The learned potential PET-MAD, first guess at the structure, which DFT may not use (4 atoms): 17 s on 4 vCPUs (AMD EPYC).", "r²SCAN single point, 12 runs: from 6 s (4 atoms, 100 k-points, spin-polarised) to 17 s (8 atoms, 192 k-points, spin-polarised, light settings) on 4 vCPUs, summing to 1.8 min.", "r²SCAN relaxation, 2 runs (4 atoms): 10 s (490 k-points, 4 steps) and 30 s (2,592 k-points, 5 steps) on 4 vCPUs.", "r²SCAN single point with band energies (4 atoms, 500 k-points, bands at 224 k-points): 13 s on 4 vCPUs (Intel Xeon 6975P-C).", "r²SCAN single point with density of states (4 atoms, 1,728 k-points): 24 s on 4 vCPUs (Intel Xeon Platinum 8488C).", "r²SCAN+SOC single point with density of states (4 atoms, 1,728 k-points): 20 s on 16 vCPUs (AMD EPYC).", "Together these used 19 vCPU-minutes."]}}